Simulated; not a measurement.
{"formula": "Sc4Pt2In5", "space_group": "P2/m", "property": "optical response and colour of a metal", "method": {"name": "r²SCAN", "program": "dft", "known_error": "In our tests on 21 metals, its reflectance near 633 nm missed the measured one by 4 percentage points in the median, but by 19 to 28 in copper, TiN and AuAl₂, and in an earlier test by 38 in VN."}, "notes": ["The spectrum is that of independent particles, without local fields or spin–orbit coupling. The free electrons' damping isn't calculated, but taken as 0.1 eV. The transitions between bands are smeared by 0.1 eV, and their lifetimes, which would smooth peaks and dips, are left out.", "A reflectance is a flat surface's at normal incidence, and the colour is that of its mirror reflection in daylight. They and ε are means over polarisations. The film is free-standing and has that mean ε, and the sunlight is AM1.5G. The sphere is far smaller than the wavelength, and a value for a range is a mean over photon energy. The dip is the lowest clear local minimum from 390 to 750 nm, and its place is only rough.", "The lowest plasmon is taken as the first energy at which ε₁ rises through zero with an ε₂ under 2, or under 5 if that zero is sharp. The strongest peak of energy loss can lie far higher. Over 8 eV ε₁ often grazes zero, so the plasmon can be many eV wide, and another zero could have counted. Its energy hasn't been tested against measurement."], "values": {"unscreened_plasma_energy_of_free_electrons_eV": 4.15, "least_unscreened_plasma_energy_over_polarisations_eV": 2.7, "polarisation_of_plasmon_and_onset": "in the direction in which the crystal conducts best", "lowest_plasmon_eV": 12.57, "interband_onset_eV": null, "reflectance_percent": {"450 nm": 49, "550 nm": 54, "633 nm": 57, "650 nm": 59}, "permittivity_at_633_nm": {"ε1": -4.2, "ε2": 17}, "dip_in_reflectance": {"wavelength_nm": 410, "reflectance_percent": 46}, "interband_ε2": {"0.5 eV": 74, "0.75 eV": 47, "1 eV": 37, "1.25 eV": 31, "1.5 eV": 26, "2 eV": 17, "3 eV": 12, "5 eV": 8.3}, "plasmonic_quality_−ε1/ε2_at_633_nm": 0.25, "colour_CIELAB": {"L*": 78, "a*": 1, "b*": 5, "C*": 5}, "sunlight_absorbed_by_an_opaque_piece_percent": 38, "daylight_through_a_10_nm_film_percent": 28, "width_of_hyperbolic_range_eV": 0.0, "absorption_of_a_small_sphere_in_water_um2_per_um3": {"400 to 700 nm": 18, "700 to 1350 nm": 4.7}, "mean_interband_ε2_from_800_to_2500_nm": 40}, "structure": {"cell": {"a": 7.542, "b": 3.335, "c": 9.405, "beta": 94.17}, "sites": [["Sc", "2m", 0.288, 0, 0.5642], ["Sc", "2m", 0.3111, 0, 0.1456], ["Pt", "2n", 0.4213, 0.5, 0.3601], ["In", "1b", 0, 0.5, 0], ["In", "2n", 0.0385, 0.5, 0.3302], ["In", "2n", 0.3425, 0.5, 0.8604]], "relaxed_in": "r²SCAN", "starting_structure": "a calculated one from the Alexandria database"}, "ground_state": {"method": "r²SCAN", "program": "dft", "energy_above_hull_meV_per_atom": 23, "magnetic_order": "none"}, "notes_on_the_results": {"notes": ["The free electrons' plasma energy is 4.15 eV (5.7 along b, 3.5 perpendicular to the ab plane and 2.7 along a). The plasmon is given for light polarised in the direction in which the crystal conducts best. With the transitions between bands, the lowest plasmon lies at 12.57 eV, where that polarisation's ε₁ rises through zero and ε₂, with the free electrons' part, is 0.50.", "For light polarised in the direction in which the crystal conducts best, the ε₂ of the transitions between bands is already over 1 at 0.3 eV, the lowest energy that is looked at, so no onset is given. A clear window, in which it stays under 1 just above the plasmon, is looked for only where the plasmon lies under 5 eV.", "At 633 nm, depending on the polarisation, the reflectance runs from 53 to 60%, a contrast of 7 points.", "The absorption of a small sphere of it in water has no strong, clear peak between 0.5 and 5 eV, but rises to 65 μm² per μm³ by 5 eV. The sphere's plasmon needs ε₁ near −3.5 and a small ε₂.", "From 2.46 eV to 3.42 eV, ε₁ is negative for one polarisation and positive for another, and that is the widest of several such stretches. But to count as hyperbolic it has to be larger in size than ε₂ in both, and no such range is 0.05 eV wide. Within that stretch it comes nearest at 2.99 eV, where ε is −1.8 + 12i at 33° from c and 2.0 + 13i at 29° from a."]}, "run_times": {"this_property": ["r²SCAN single point with independent-particle optics (11 atoms, 264 k-points, 132-point k-mesh for the optics, 174 bands, k·p interpolation between the k-points): 54 s on 16 vCPUs (AMD EPYC)."]}}